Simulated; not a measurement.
{"material": "amorphous SiO₂/largely crystalline HfO₂ with an oxide layer of 75% Rb and 25% Ge", "family": "dipole layers between amorphous silica and largely crystalline hafnia", "design": {"dopant": "Rb", "codopant": "Ge", "share": 25}, "added_cations_1e14_per_cm2": {"Ge": 1.81, "Rb": 5.44}, "method": "Learned potentials made this structure. NEP89 quenched the two films, and PET-MAD relaxed them, and then, with every mass set to 25 u, melted the middle of the stack at 5000 K, held it at 3200 K for 4.5 ps, cooled it to 1400 K in 9 ps and then to 100 K, and relaxed it. r²SCAN at 500 eV (PAW, Γ point, dipole correction) then relaxed it for up to 12 steps, towards 0.12 eV/Å. Atoms tagged 0 stayed where the potentials put them, and those tagged 2 moved as one body. The undoped stacks' and crystalline oxides' values were calculated beforehand in the DFT code, with the same PAW files. A threshold shift is the vacuum step of a blank, which is the same stack with a layer of HfO₂, less this stack's.", "check_against_measurements": "This method missed its check: for six elements, differences between mean shifts were 0.32 V off, where 0.25 was allowed and predicting no change gives 0.44. That supports a large change's direction, and not its size. The other quantities are unchecked. No measured shift was compared for Ge. No measured shift was compared for Rb.", "limits": "There is no silicon channel, gate metal or fixed charge, and the layer was put at the interface by hand. The potentials have no explicit long-range electrostatics. PET-MAD's energies favour large dipoles more than r²SCAN's do, so it probably exaggerates differences between layers. The slab's free faces can set its gap. The melt's height is fixed by an assumed volume for each oxide, which the added thickness mostly repeats.", "note": "This is one small glass. Its step scatters from glass to glass by 0.6 to 1.2 V, depending on the layer, so only the mean of many is a prediction. A state's shares are as the DFT code divides it among the atoms, and another division would give other shares.", "zero_of_the_shifts": "The blank only adds HfO₂ to HfO₂, which should shift nothing, yet its vacuum step lies 0.26 ± 0.05 V from that of the stack with no layer, for an unknown cause. So the zero of these shifts is unsure by about that much, and those from the blank were mostly more negative than the measured ones.", "threshold_shift_of_all_cells_V": {"mean": -1.638, "standard_error": 0.102, "cells": 123, "mean_from_the_stack_with_no_layer": -1.373}, "r2SCAN": {"vacuum_step_hafnia_less_silica_eV": -0.851, "slab_gap_eV": 3.787, "highest_filled_state_shares": {"Si": 0.03, "O": 0.93, "Hf": 0.0, "Rb": 0.02, "Ge": 0.02}, "lowest_empty_state_shares": {"Si": 0.03, "O": 0.52, "Hf": 0.05, "Rb": 0.33, "Ge": 0.07}, "threshold_shift_V": -0.944, "largest_force_left_eV_per_angstrom": 0.079, "dopants": {"Ge": {"effective_coordination_number": 3.9, "oxygen_bond_angstrom": 1.754, "share_of_its_oxygens_on_Si": 0.0, "share_of_its_oxygens_on_Hf": 0.86}, "Rb": {"effective_coordination_number": 4.89, "oxygen_bond_angstrom": 2.895, "share_of_its_oxygens_on_Si": 0.48, "share_of_its_oxygens_on_Hf": 0.56}}, "Si_O_Si_bridges": 47, "oxygens_on_one_Si": 3, "O_O_bonds": 0}, "structure_from_the_learned_potentials": {"cell_angstrom": [10.5, 10.5, 29.0], "elements": "Si O O Si O O Si O O O O O O O O O O O Si Si O Si O O O O Si Si O O Si O O Si Si O Si O Si Si O O O O Si Si O O O O O O O Si Si O O O Si Si Si O O Si O O O Si O O O Si O O O O Hf O O O O Hf O O O O Hf O O O O O O Hf O Hf O O Hf O O O O Hf Hf Hf Hf Hf O Hf Hf Hf Hf O Hf Hf Hf O Hf O O O O Hf O Hf O O O O O O O O O O Hf O O Hf O Hf O O O Rb O O Ge O Rb Rb O Rb Ge Rb Rb O O", "tags": "001001101000110110010000100110111011001001111000011011011100100101110101111211211112112222121222212212221121211121221122111221112212122211222112111111111111111", "positions_angstrom": [[9.808, 4.388, 5.871], [6.827, 3.411, 7.664], [9.706, 6.326, 12.068], [0.954, 9.727, 6.318], [6.502, 7.398, 5.322], [4.893, 6.761, 9.741], [2.976, 4.47, 8.963], [2.878, 5.903, 8.227], [8.624, 7.332, 9.675], [0.759, 0.532, 5.332], [5.803, 4.938, 5.874], [9.678, 7.114, 7.326], [5.134, 5.643, 12.09], [4.232, 0.883, 11.382], [9.866, 4.404, 7.485], [2.992, 8.326, 9.083], [9.52, 1.318, 11.807], [4.779, 7.23, 7.159], [6.358, 0.833, 6.306], [8.621, 0.146, 11.012], [8.28, 4.0, 5.476], [10.03, 7.358, 5.763], [0.396, 3.266, 5.378], [7.738, 0.859, 7.205], [6.14, 4.377, 10.208], [0.888, 8.255, 5.637], [6.811, 3.658, 6.068], [9.95, 6.82, 10.513], [2.21, 9.826, 11.097], [4.859, 0.7, 7.022], [0.061, 4.151, 8.903], [3.084, 7.299, 11.534], [5.826, 2.741, 12.104], [3.263, 0.778, 7.456], [5.832, 3.409, 8.965], [3.148, 4.839, 10.559], [3.914, 7.117, 8.502], [10.159, 9.804, 7.34], [5.741, 1.482, 11.088], [6.037, 6.415, 6.517], [4.265, 3.652, 8.483], [10.462, 3.716, 12.366], [5.858, 1.887, 9.532], [1.609, 3.71, 8.693], [4.09, 6.093, 10.987], [0.844, 1.93, 6.183], [7.196, 6.24, 7.676], [6.655, 10.052, 5.325], [10.175, 5.834, 5.196], [1.605, 1.86, 11.168], [0.003, 5.521, 9.733], [2.39, 1.992, 6.746], [0.702, 7.846, 10.494], [2.763, 0.801, 10.654], [7.415, 8.677, 5.719], [8.98, 9.232, 11.539], [9.986, 2.995, 9.875], [3.044, 0.91, 9.066], [9.21, 0.554, 7.852], [8.287, 7.394, 8.094], [0.054, 2.46, 11.297], [6.299, 2.237, 5.461], [8.869, 8.301, 5.075], [2.229, 8.319, 10.526], [10.222, 1.77, 7.383], [7.949, 4.459, 11.836], [6.995, 0.478, 11.345], [6.296, 4.338, 11.971], [7.6, 8.695, 7.362], [8.95, 0.398, 9.425], [2.43, 9.941, 6.986], [9.263, 4.837, 12.698], [7.566, 5.618, 18.045], [9.782, 5.794, 20.159], [6.23, 5.288, 20.247], [6.29, 8.943, 23.914], [6.123, 4.154, 18.264], [2.827, 5.332, 20.313], [2.792, 8.946, 23.916], [9.775, 2.577, 19.537], [5.233, 6.583, 15.548], [9.8, 9.571, 18.235], [6.52, 2.617, 19.541], [4.537, 6.54, 21.911], [2.858, 7.841, 19.928], [6.754, 3.822, 16.401], [4.535, 2.543, 23.488], [9.789, 6.504, 23.873], [1.039, 9.265, 22.102], [2.789, 3.691, 23.925], [6.322, 4.54, 13.692], [6.286, 1.25, 23.858], [6.339, 8.997, 16.617], [2.789, 10.38, 22.382], [1.031, 1.295, 21.903], [6.291, 10.381, 22.386], [4.535, 1.29, 21.902], [1.511, 5.475, 18.112], [9.79, 10.385, 22.388], [9.79, 8.948, 23.92], [0.751, 8.177, 18.579], [4.54, 9.263, 22.097], [8.039, 1.294, 21.906], [4.541, 7.797, 23.492], [1.077, 1.561, 19.608], [8.186, 1.492, 19.842], [1.036, 2.543, 23.493], [2.828, 4.015, 18.664], [6.284, 3.691, 23.915], [1.142, 6.558, 19.701], [7.913, 6.551, 19.753], [7.076, 5.41, 15.212], [8.042, 7.797, 23.493], [6.245, 7.854, 20.116], [6.287, 5.131, 22.391], [2.788, 5.132, 22.398], [4.565, 6.655, 19.823], [1.53, 2.694, 17.959], [1.04, 7.799, 23.497], [9.787, 1.252, 23.863], [4.471, 5.336, 18.248], [2.767, 0.098, 20.163], [4.558, 10.495, 18.36], [9.789, 5.134, 22.399], [8.042, 6.543, 21.91], [2.749, 9.289, 18.545], [9.846, 0.056, 20.172], [6.279, 0.167, 20.298], [8.04, 4.017, 22.105], [8.043, 9.266, 22.1], [2.821, 2.626, 20.16], [2.789, 6.504, 23.869], [7.969, 0.276, 18.261], [2.785, 1.249, 23.853], [1.038, 4.018, 22.11], [6.292, 6.501, 23.863], [6.417, 9.352, 18.759], [9.332, 9.332, 16.304], [4.534, 4.014, 22.1], [8.037, 2.545, 23.492], [9.786, 3.694, 23.925], [4.559, 1.482, 19.733], [4.431, 2.797, 18.117], [1.035, 6.546, 21.915], [1.158, 0.105, 18.088], [7.718, 1.993, 14.213], [3.284, 8.851, 16.316], [4.706, 7.983, 18.22], [7.811, 8.911, 15.492], [7.431, 9.916, 14.202], [3.339, 1.214, 16.045], [3.13, 5.488, 14.201], [8.331, 8.285, 18.825], [0.038, 8.891, 13.583], [4.805, 7.996, 16.44], [6.639, 8.201, 12.211], [9.863, 4.143, 17.14], [8.96, 4.848, 14.283], [7.945, 7.227, 15.068]]}, "structure_after_r2SCAN": {"cell_angstrom": [10.5, 10.5, 29.0], "elements": "Si O O Si O O Si O O O O O O O O O O O Si Si O Si O O O O Si Si O O Si O O Si Si O Si O Si Si O O O O Si Si O O O O O O O Si Si O O O Si Si Si O O Si O O O Si O O O Si O O O O Hf O O O O Hf O O O O Hf O O O O O O Hf O Hf O O Hf O O O O Hf Hf Hf Hf Hf O Hf Hf Hf Hf O Hf Hf Hf O Hf O O O O Hf O Hf O O O O O O O O O O Hf O O Hf O Hf O O O Rb O O Ge O Rb Rb O Rb Ge Rb Rb O O", "tags": "001001101000110110010000100110111011001001111000011011011100100101110101111211211112112222121222212212221121211121221122111221112212122211222112111111111111111", "positions_angstrom": [[9.808, 4.388, 5.871], [6.827, 3.411, 7.664], [9.781, 6.342, 12.033], [0.954, 9.727, 6.318], [6.502, 7.398, 5.322], [4.903, 6.727, 9.727], [2.988, 4.479, 8.981], [2.878, 5.903, 8.227], [8.656, 7.338, 9.667], [0.759, 0.532, 5.332], [5.803, 4.938, 5.874], [9.678, 7.114, 7.326], [5.202, 5.626, 12.117], [4.282, 0.944, 11.399], [9.866, 4.404, 7.485], [3.034, 8.35, 9.078], [9.583, 1.307, 11.773], [4.779, 7.23, 7.159], [6.358, 0.833, 6.306], [8.653, 0.138, 11.006], [8.28, 4.0, 5.476], [10.03, 7.358, 5.763], [0.396, 3.266, 5.378], [7.738, 0.859, 7.205], [6.169, 4.371, 10.23], [0.888, 8.255, 5.637], [6.811, 3.658, 6.068], [10.0, 6.844, 10.483], [2.313, 9.815, 11.122], [4.859, 0.7, 7.022], [0.08, 4.157, 8.89], [3.144, 7.295, 11.533], [5.937, 2.753, 12.159], [3.263, 0.778, 7.456], [5.842, 3.421, 8.978], [3.191, 4.83, 10.574], [3.914, 7.117, 8.502], [10.159, 9.804, 7.34], [5.808, 1.51, 11.12], [6.037, 6.415, 6.517], [4.265, 3.652, 8.483], [10.602, 3.716, 12.231], [5.902, 1.902, 9.562], [1.628, 3.712, 8.698], [4.148, 6.073, 11.009], [0.844, 1.93, 6.183], [7.196, 6.24, 7.676], [6.655, 10.052, 5.325], [10.175, 5.834, 5.196], [1.655, 1.83, 11.131], [0.034, 5.531, 9.711], [2.39, 1.992, 6.746], [0.763, 7.864, 10.46], [2.835, 0.794, 10.65], [7.415, 8.677, 5.719], [9.036, 9.219, 11.502], [10.004, 2.966, 9.82], [3.092, 0.892, 9.066], [9.21, 0.554, 7.852], [8.287, 7.394, 8.094], [0.115, 2.434, 11.222], [6.299, 2.237, 5.461], [8.869, 8.301, 5.075], [2.298, 8.311, 10.529], [10.222, 1.77, 7.383], [8.06, 4.46, 11.774], [7.04, 0.473, 11.397], [6.412, 4.354, 12.003], [7.6, 8.695, 7.362], [8.937, 0.398, 9.419], [2.43, 9.941, 6.986], [9.414, 4.814, 12.591], [8.545, 5.244, 18.385], [10.674, 5.569, 20.43], [7.089, 5.057, 20.493], [7.179, 8.704, 24.168], [6.984, 3.957, 18.49], [3.711, 5.104, 20.565], [3.681, 8.707, 24.17], [10.653, 2.349, 19.806], [5.85, 6.606, 15.647], [10.648, 9.331, 18.467], [7.416, 2.381, 19.723], [5.426, 6.301, 22.166], [3.745, 7.608, 20.156], [7.343, 3.828, 16.497], [5.424, 2.304, 23.742], [10.677, 6.265, 24.127], [1.928, 9.026, 22.357], [3.678, 3.452, 24.179], [6.535, 4.598, 13.722], [7.175, 1.011, 24.113], [7.138, 8.93, 16.833], [3.678, 10.141, 22.636], [1.92, 1.056, 22.157], [7.18, 10.142, 22.64], [5.424, 1.051, 22.156], [2.385, 5.25, 18.36], [10.679, 10.146, 22.643], [10.679, 8.709, 24.174], [1.604, 7.954, 18.86], [5.429, 9.024, 22.351], [8.928, 1.055, 22.16], [5.429, 7.558, 23.746], [1.942, 1.334, 19.872], [9.066, 1.257, 20.101], [1.925, 2.304, 23.747], [3.703, 3.787, 18.927], [7.172, 3.452, 24.169], [2.023, 6.326, 19.955], [8.802, 6.303, 20.017], [7.537, 5.333, 15.232], [8.93, 7.558, 23.747], [7.127, 7.631, 20.383], [7.176, 4.892, 22.646], [3.676, 4.893, 22.652], [5.448, 6.439, 20.078], [2.401, 2.47, 18.212], [1.928, 7.56, 23.752], [10.676, 1.013, 24.117], [5.343, 5.125, 18.493], [3.623, -0.122, 20.426], [5.425, 10.268, 18.65], [10.678, 4.895, 22.653], [8.931, 6.304, 22.164], [3.564, 9.084, 18.819], [10.711, -0.186, 20.42], [7.176, -0.057, 20.55], [8.928, 3.778, 22.36], [8.932, 9.026, 22.354], [3.694, 2.4, 20.419], [3.678, 6.265, 24.123], [8.851, 0.038, 18.512], [3.674, 1.01, 24.108], [1.927, 3.779, 22.365], [7.181, 6.262, 24.117], [7.3, 9.122, 19.022], [10.164, 9.094, 16.529], [5.423, 3.775, 22.354], [8.926, 2.306, 23.746], [10.675, 3.455, 24.179], [5.449, 1.259, 19.986], [5.297, 2.568, 18.369], [1.924, 6.306, 22.169], [1.994, -0.11, 18.343], [7.937, 1.899, 14.234], [4.067, 8.77, 16.672], [5.645, 7.741, 18.447], [8.62, 8.759, 15.741], [8.331, 9.789, 14.43], [4.076, 1.061, 16.358], [3.736, 5.38, 14.575], [9.187, 8.018, 19.023], [0.346, 9.076, 13.4], [5.601, 7.945, 16.697], [6.958, 8.102, 12.626], [10.704, 3.934, 17.374], [9.228, 4.736, 14.178], [8.578, 7.066, 15.334]]}, "run_times": ["melt and quench of 2 cells with the learned potential PET-MAD, 64 runs (159 atoms): 2,054 to 6,371 s each on 4 vCPUs (AMD EPYC, Intel Xeon).", "r²SCAN relaxation, 125 runs (159 atoms): 105 to 773 s each on 16 vCPUs (AMD EPYC, Intel Xeon).", "HSE06 single point, 4 runs (159 atoms): 440 to 1,208 s each on 16 vCPUs (AMD EPYC, Intel Xeon)."]}